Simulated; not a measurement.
{"material": "amorphous Al₄₇Si₃₃Hf₂₀ oxide", "family": "amorphous high-κ oxides", "design": {"base": "Al", "second": "Hf", "second_percent": 20, "third": "Si", "third_percent": 33, "fourth": null, "fourth_percent": 0, "nitrogen": 0}, "nominal_atomic_percent": {"Al": 17.0, "Hf": 7.23, "O": 63.83, "Si": 11.93}, "method": "The learned potential PET-MAD-S 1.6 cooled 6 melts of about 100 atoms (starting temperature 3600 to 4400 K) at 80 to 97 K/ps, with its pressure corrected to DFT's, to 45% of their starting temperature, and then to 300 K in a few ps. r²SCAN+rVV10 then relaxed each glass's atoms and volume at 0 K. Springs kept the hot anions from pairing. So fast a quench leaves more disorder than a real glass has, and the composition may really crystallise or unmix. VASP then calculated the cells in r²SCAN+rVV10 at one k-point, without spin. A cell counts as relaxed if no force is over 0.15 eV/Å. A learned potential proposes how the ions follow a strain or a field, and directions in which it slides are pinned. That can leave one cell's modulus a fifth too high. The moduli are Voigt's averages, an upper bound. Neighbours are counted within 1.32 times the cation's usual distance to its three nearest anions, and their means are over the cations. The mean bond length averages each kind of bond's median. The formation energy is from the elements' crystals and molecules, whose runs had their own cutoff and k-meshes, with no correction. The electrons' responses are plain r²SCAN's. The spectrum is of independent electrons on a finer mesh, with the empty bands raised by HSE06's shift. Tauc's line is fitted where α is 30,000 to 200,000 per cm, and no gap is given where it ends well below the cells' lowest transitions. The index is at 633 nm, from ε∞ in a finite field, with that spectrum's dispersion.", "check_against_measurements": {"summary": "Against measurements on dense films and bulk glasses of oxides and oxynitrides, this method's mean error, and its root-mean-square error in a change, were: density 1% low and 5% (45 cases); Young's modulus 18% low and 21% (29 cases); index 1% high and 3% (34 cases); dielectric constant κ 3% low and 37% (76 cases); Tauc gap 13% low and 23% (31 cases, and 1 with no value). Over amorphous materials of all sorts, they were 1% high and 2% for 50 bond lengths, and 1% high and 13% for 53 coordination numbers. No formation energy or thermal conductivity was compared.", "properties": {"density": {"bar": "met", "least_change_taken_as_resolved": "12%"}, "Young's modulus": {"bar": "missed, with an error in a change of 21% (23% among films), against a bar of 11% and 64% for predicting no change", "least_change_taken_as_resolved": "26%"}, "refractive index": {"bar": "missed, with an error in a change of 4.1% among films, against a bar of 3.5% and 19% for predicting no change", "least_change_taken_as_resolved": "7%"}, "dielectric constant κ": {"bar": "missed, with an error in a change of 37% (45% among films), against a bar of 15% and 90% for predicting no change", "least_change_taken_as_resolved": "57%"}, "Tauc gap": {"bar": "missed, with an error in a change of 23%, against a bar of 9% and 39% for predicting no change", "least_change_taken_as_resolved": "26%"}, "mean bond length": {"bar": "missed, with an error in a change of 2.7% among films, against a bar of 2% and 22% for predicting no change", "least_change_taken_as_resolved": "4%"}, "mean coordination number": {"bar": "missed, with an error in a change of 13% (15% among films), against a bar of 10% and 69% for predicting no change", "least_change_taken_as_resolved": "17%"}}}, "density_g_per_cm3": {"mean": 4.291, "standard_error": 0.065, "cells": 6}, "youngs_modulus_gpa": {"mean": 111.447, "standard_error": 6.259, "cells": 6}, "refractive_index": {"mean": 1.697, "standard_error": 0.007, "cells": 4}, "static_dielectric_constant": {"mean": 8.325, "standard_error": 0.636, "cells": 4}, "tauc_gap_ev": {"mean": 6.187, "standard_error": 0.069, "cells": 4}, "mean_coordination": {"mean": 4.667, "standard_error": 0.032, "cells": 6}, "mean_bond_length_angstrom": {"mean": 1.835, "standard_error": 0.005, "cells": 6}, "formation_energy_ev_per_atom": {"mean": -3.201, "standard_error": 0.007, "cells": 6}, "reuss_lower_bound_on_youngs_modulus_gpa": 94.763, "neighbours": {"Al": {"O": {"number": 4.539, "median_distance_angstrom": 1.815}}, "Hf": {"O": {"number": 6.047, "median_distance_angstrom": 2.094}}, "O": {"Al": {"number": 1.215, "median_distance_angstrom": 1.815}, "Hf": {"number": 0.682, "median_distance_angstrom": 2.094}, "Si": {"number": 0.748, "median_distance_angstrom": 1.63}}, "Si": {"O": {"number": 4.014, "median_distance_angstrom": 1.63}}}, "spectrum": {"note": "Near and below the gap it includes the defect states that so fast a quench leaves.", "photon_energy_ev": [5.2, 5.7, 6.2, 6.7, 7.2, 7.7, 8.2, 8.7, 9.2], "epsilon_2": [0.001, 0.007, 0.04, 0.17, 0.522, 0.982, 1.526, 1.874, 2.147]}, "notes_on_the_results": {"remarks": ["HSE06's highest filled and lowest empty levels at Γ, which may be a defect's, lie 5.09, 5.72, 5.85, 5.57 eV apart in the cells. It puts the six levels on each side of the gap 1.21 eV further apart, on average, than r²SCAN does.", "Tauc's line is fitted to the cells' mean r²SCAN spectrum of independent electrons, raised by that much, where α is 30,000 to 200,000 cm⁻¹. α first reaches 10,000 cm⁻¹ at 6.30 eV and 100,000 cm⁻¹ at 7.25 eV.", "The cells' own indices are 1.704, 1.711, 1.678, 1.695, and those cells' mean density is 4.209 g/cm³."]}, "run_times": ["melt and quench on the learned potential PET-MAD-S 1.6 (with VASP's single points, to correct its pressure), 6 runs (97 to 102 atoms): 6,058 to 8,103 s each on 4 vCPUs (AMD EPYC).", "r²SCAN+rVV10 relaxation in VASP, 6 runs (97 to 102 atoms): 313 to 1,205 s each on 16 vCPUs (AMD EPYC).", "r²SCAN response to a field in VASP, 4 runs (97 to 102 atoms): 813 to 1,339 s each on 16 vCPUs (AMD EPYC, Intel Xeon).", "r²SCAN+rVV10 force constants in VASP, 4 runs (97 to 102 atoms): 435 to 781 s each on 16 vCPUs (AMD EPYC, Intel Xeon).", "r²SCAN+rVV10 elastic constants in VASP, 6 runs (97 to 102 atoms): 674 to 1,127 s each on 16 vCPUs (AMD EPYC, Intel Xeon).", "HSE06 levels in VASP, 4 runs (97 to 102 atoms): 98 to 212 s each on 16 vCPUs (AMD EPYC, Intel Xeon).", "r²SCAN optical spectrum in VASP, 4 runs (97 to 102 atoms): 315 to 768 s each on 16 vCPUs (AMD EPYC, Intel Xeon)."]}